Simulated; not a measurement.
{"formula": "FrHgPo", "space_group": "Immm", "property": "orbital make-up of the electronic states", "method": {"name": "r²SCAN+rVV10, with Löwdin's projections of the states", "program": "our DFT code", "known_error": "In our tests on 61 crystals, our DFT code and VASP agreed within 0.05 eV on a centre and 1 point on a share nine times in ten, but another choice of orbitals often changes a share by 10 to 60% of itself, and typically moves a centre by 0.1 eV, or by 0.3 for an early metal's d and 0.7 for a metal's p."}, "notes": ["Our DFT code projects the states on free atoms' orbitals, made orthogonal by Löwdin's method, and our own script averages over energy, so counts and shares are approximate.", "A shell's centre is the mean energy of the middle 80% of its filled states, over all its element's atoms, and its marks are the means around their 10% and 90% points. Its count includes its share of the bonds, so a formally empty shell has one too.", "Energies are from the valence-band top, and states are counted down to −17 eV. A shell may have gaps between its marks, so its centre is a mean and needn't be a level. Weight in a distant band can pull a mark far out, and the centre too.", "The shares of the highest filled and the lowest empty state are means over any states that are degenerate with them. Those within 0.3 eV can differ, since a flatter band nearby can outweigh that state.", "These states are calculated without spin–orbit coupling, which would split Hg 5d and Po 6p, and could mix or swap the make-up of the band edges.", "The remaining notes are on the crystal's structure and ground state.", "Nearly all the compounds of Fr and Po from which the hull is built are copies of like elements' compounds, so a missing competing phase is likelier than usual.", "Without spin–orbit coupling, the gap in r²SCAN+rVV10 of a compound of Pb, Bi or Po can be far wider than the real one, as it is in PbTe and Bi₂Te₃.", "With spin–orbit coupling a gap in r²SCAN+rVV10 is usually too narrow, so it needn't be nearer the real one than the gap without."], "caution": "Some of these results are doubtful; see the notes after them.", "values": {"filled_shells": {"Hg 5d": {"electrons_per_atom": 10.0, "centre_eV": -7.27, "lower_mark_eV": -8.1, "upper_mark_eV": -6.8}, "Po 6p": {"electrons_per_atom": 5.0, "centre_eV": -1.79, "lower_mark_eV": -4.7, "upper_mark_eV": -1.0}}, "shares_within_0.3_eV_of_the_valence_band_top_percent": {"Po 6p": 72, "Hg 5d": 3, "the rest": 25}, "shares_within_0.3_eV_of_the_conduction_band_bottom_percent": {"Po 6p": 43, "Hg 5d": 1, "the rest": 56}, "shares_of_the_highest_filled_state_percent": {"Po 6p": 77, "Hg 5d": 3, "the rest": 20}, "shares_of_the_lowest_empty_state_percent": {"Po 6p": 32, "Hg 5d": 1, "the rest": 67}}, "structure": {"cell": {"a": 4.816, "b": 10.193, "c": 10.683}, "sites": [["Fr", "4g", 0, 0.2253, 0], ["Hg", "4i", 0, 0, 0.3714], ["Po", "4j", 0.5, 0, 0.2128]], "relaxed_in": "r²SCAN+rVV10", "starting_structure": "a guess, made by putting other elements into another crystal's structure, with its cell estimated from like compounds, by learned potentials and a fit to DFT's volumes"}, "ground_state": {"method": "r²SCAN+rVV10", "program": "our DFT code", "energy_above_hull_meV_per_atom": 0, "magnetic_order": "none"}, "notes_on_the_results": {"notes": ["The rest of the states lies in shells that aren't named, such as most elements' outer s, or in no orbital, as between the atoms. At the conduction-band bottom it is so large that the named shells are a poor description. Most metals' empty p shells aren't projected on, so their neighbours' counts and shares take in part of that weight."]}, "run_times": {"this_property": ["Our DFT code, r²SCAN+rVV10 single point with density of states (6 atoms, 7×7×7 k-mesh, 13×13×13 k-mesh for the density of states): 67 s on 16 vCPUs (Intel Xeon)."]}}